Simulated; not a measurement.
{"material": "amorphous Ta₀.₇Lu₀.₃O₂.₂ on GaN", "family": "amorphous insulators on GaN and silicon carbide", "design": {"channel": "GaN", "host": "Ta", "guest": "Lu", "share": 0.3, "nitrogen": 0}, "what": "one periodic stack of amorphous Ta₀.₇Lu₀.₃O₂.₂ and GaN(0001), with two interfaces", "formula": "Ga120Lu9Ta21H18N120O75", "method": "Quenched from the melt with the learned potential PET-MAD, and partly relaxed in r²SCAN with the channel's inner planes held. The barriers use this stack's line-up, HSE06 edges for the channel, and dielectric-dependent PBE0 edges for the vibrating glass. The channel is two mirrored halves, whose backs are capped with hydrogen and face each other across a gap.", "check_against_measurements": {"summary": "Barriers for holes were compared with 18 photoemission values from three groups, mostly of simple oxides on GaN. A change of insulator within one group's values was 0.63 eV off, against 1.03 eV for predicting no change, but among the metal oxides alone it was hardly better than predicting no change. Barriers for electrons failed the same check (1.6 eV off, no better than no change), and oxynitrides, the interface's own dipole and the other properties are unchecked.", "properties": {"barrier for holes": {"bar": "missed, with an error in a change of 0.63 eV, where 0.5 was allowed and predicting no change gives 1.03", "least_change_taken_as_resolved": "0.65 eV"}}, "failed": {"barrier for electrons": "an error in a change of 1.63 eV, against a bar of 0.50 and 1.60 for predicting no change"}}, "known_limit": "Against 12 measured cases on GaN and SiC, ten of this method's conduction edges were within about 0.8 eV, as often high as low. MgO's was about 3 eV too low, and that of an oxide of Al and Ti 1.5 eV too high. So a change in the barrier for electrons between insulators was no better than predicting none.", "caveats": ["By our own rule, a cell is partly crystallised if its cations' strongest Bragg peak is over half a perfect crystal's. Glassy ones have 0.15 to 0.4 of it, and some lie between.", "The hybrid's gaps of these glasses can miss those of real films by about 2 eV either way. Silica's is 9.9 eV against a measured 8.9 (Afanas'ev and Stesmans, 2000), and MgO's barriers on GaN are 2.3 eV for holes and 0.1 for electrons, against a measured 1.2 and 2.8 (Supardan and colleagues, 2019)."], "against_photoemission": "This very pair wasn't compared. In the check's Ta₂O₅ on GaN, the insulator's conduction edge over the channel's valence edge is 0.78 eV above one group's measured value, and the barrier for holes is 0.44 eV above one group's measured value. This design may miss by another amount.", "quench_ps": 13.8, "partly_crystallised": false, "strongest_bragg_peak_of_the_cations": 0.243, "barriers_ev": {"electrons": 0.775, "holes": 1.73}, "r2scan_gap_at_one_k_point_ev": 2.42, "largest_force_left_ev_angstrom": 0.024, "structure_from_learned_potential": {"lattice_angstrom": [[9.567, 5.524, 0.0], [-9.567, 5.524, 0.0], [0.0, 0.0, 44.577]], "sites_fractional": [["Ga", 0.9975, 0.5026, 0.6311], ["Ga", 0.165, 0.8361, 0.631], ["Ga", 0.9958, 0.0039, 0.6298], ["Ga", 0.1662, 0.3384, 0.6292], ["Ga", 0.3275, 0.6698, 0.6275], ["Ga", 0.3424, 0.168, 0.6327], ["Ga", 0.4964, 0.5049, 0.627], ["Ga", 0.6682, 0.8361, 0.6302], ["Ga", 0.4955, 0.9954, 0.6303], ["Ga", 0.6662, 0.3474, 0.6257], ["Ga", 0.8316, 0.6678, 0.6291], ["Ga", 0.8268, 0.1733, 0.6322], ["N", 0.1614, 0.6698, 0.6142], ["N", 0.3326, 0.9999, 0.6154], ["N", 0.1704, 0.1688, 0.6179], ["N", 0.3296, 0.503, 0.6143], ["N", 0.5015, 0.8342, 0.6148], ["N", 0.4941, 0.3365, 0.614], ["N", 0.6663, 0.6699, 0.6144], ["N", 0.8307, 0.0076, 0.6159], ["N", 0.6608, 0.1719, 0.6164], ["N", 0.8358, 0.5069, 0.6137], ["N", 0.9974, 0.8374, 0.616], ["N", 0.9963, 0.3338, 0.6159], ["Ga", 0.1653, 0.6671, 0.5713], ["Ga", 0.3332, 0.9997, 0.5718], ["Ga", 0.1679, 0.1669, 0.5725], ["Ga", 0.3325, 0.5004, 0.5707], ["Ga", 0.5006, 0.8337, 0.5713], ["Ga", 0.4981, 0.3327, 0.5706], ["Ga", 0.6672, 0.6676, 0.571], ["Ga", 0.8328, 0.0013, 0.5718], ["Ga", 0.666, 0.1665, 0.5718], ["Ga", 0.835, 0.5017, 0.5706], ["Ga", 0.0002, 0.8338, 0.5718], ["Ga", 0.9989, 0.3333, 0.572], ["N", 0.0, 0.5, 0.5568], ["N", 0.1667, 0.8333, 0.5568], ["N", 0.0, 0.0, 0.5568], ["N", 0.1667, 0.3333, 0.5568], ["N", 0.3333, 0.6667, 0.5568], ["N", 0.3333, 0.1667, 0.5568], ["N", 0.5, 0.5, 0.5568], ["N", 0.6667, 0.8333, 0.5568], ["N", 0.5, 0.0, 0.5568], ["N", 0.6667, 0.3333, 0.5568], ["N", 0.8333, 0.6667, 0.5568], ["N", 0.8333, 0.1667, 0.5568], ["Ga", 0.0, 0.5, 0.5129], ["Ga", 0.1667, 0.8333, 0.5129], ["Ga", 0.0, 0.0, 0.5129], ["Ga", 0.1667, 0.3333, 0.5129], ["Ga", 0.3333, 0.6667, 0.5129], ["Ga", 0.3333, 0.1667, 0.5129], ["Ga", 0.5, 0.5, 0.5129], ["Ga", 0.6667, 0.8333, 0.5129], ["Ga", 0.5, 0.0, 0.5129], ["Ga", 0.6667, 0.3333, 0.5129], ["Ga", 0.8333, 0.6667, 0.5129], ["Ga", 0.8333, 0.1667, 0.5129], ["N", 0.1667, 0.6667, 0.4985], ["N", 0.3333, 1.0, 0.4985], ["N", 0.1667, 0.1667, 0.4985], ["N", 0.3333, 0.5, 0.4985], ["N", 0.5, 0.8333, 0.4985], ["N", 0.5, 0.3333, 0.4985], ["N", 0.6667, 0.6667, 0.4985], ["N", 0.8333, 1.0, 0.4985], ["N", 0.6667, 0.1667, 0.4985], ["N", 0.8333, 0.5, 0.4985], ["N", 0.0, 0.8333, 0.4985], ["N", 1.0, 0.3333, 0.4985], ["Ga", 0.1667, 0.6667, 0.4546], ["Ga", 0.3333, 1.0, 0.4546], ["Ga", 0.1667, 0.1667, 0.4546], ["Ga", 0.3333, 0.5, 0.4546], ["Ga", 0.5, 0.8333, 0.4546], ["Ga", 0.5, 0.3333, 0.4546], ["Ga", 0.6667, 0.6667, 0.4546], ["Ga", 0.8333, 1.0, 0.4546], ["Ga", 0.6667, 0.1667, 0.4546], ["Ga", 0.8333, 0.5, 0.4546], ["Ga", 0.0, 0.8333, 0.4546], ["Ga", 1.0, 0.3333, 0.4546], ["N", 0.0, 0.5, 0.4403], ["N", 0.1667, 0.8333, 0.4403], ["N", 0.0, 0.0, 0.4403], ["N", 0.1667, 0.3333, 0.4403], ["N", 0.3333, 0.6667, 0.4403], ["N", 0.3333, 0.1667, 0.4403], ["N", 0.5, 0.5, 0.4403], ["N", 0.6667, 0.8333, 0.4403], ["N", 0.5, 0.0, 0.4403], ["N", 0.6667, 0.3333, 0.4403], ["N", 0.8333, 0.6667, 0.4403], ["N", 0.8333, 0.1667, 0.4403], ["Ga", 0.0, 0.5, 0.3964], ["Ga", 0.1667, 0.8333, 0.3964], ["Ga", 0.0, 0.0, 0.3964], ["Ga", 0.1667, 0.3333, 0.3964], ["Ga", 0.3333, 0.6667, 0.3964], ["Ga", 0.3333, 0.1667, 0.3964], ["Ga", 0.5, 0.5, 0.3964], ["Ga", 0.6667, 0.8333, 0.3964], ["Ga", 0.5, 0.0, 0.3964], ["Ga", 0.6667, 0.3333, 0.3964], ["Ga", 0.8333, 0.6667, 0.3964], ["Ga", 0.8333, 0.1667, 0.3964], ["N", 0.1667, 0.6667, 0.382], ["N", 0.3333, 1.0, 0.382], ["N", 0.1667, 0.1667, 0.382], ["N", 0.3333, 0.5, 0.382], ["N", 0.5, 0.8333, 0.382], ["N", 0.5, 0.3333, 0.382], ["N", 0.6667, 0.6667, 0.382], ["N", 0.8333, 1.0, 0.382], ["N", 0.6667, 0.1667, 0.382], ["N", 0.8333, 0.5, 0.382], ["N", 0.0, 0.8333, 0.382], ["N", 1.0, 0.3333, 0.382], ["H", 0.3333, 1.0, 0.3591], ["H", 0.1667, 0.1667, 0.3591], ["H", 0.3333, 0.5, 0.3591], ["H", 0.5, 0.8333, 0.3591], ["H", 0.6667, 0.6667, 0.3591], ["H", 0.6667, 0.1667, 0.3591], ["H", 0.8333, 0.5, 0.3591], ["H", 0.0, 0.8333, 0.3591], ["H", 1.0, 0.3333, 0.3591], ["Ga", 0.0054, 0.5057, 0.9986], ["Ga", 0.1676, 0.8358, 0.999], ["Ga", 0.9974, 0.9976, 0.0027], ["Ga", 0.1683, 0.3299, 0.998], ["Ga", 0.3328, 0.6713, 0.9978], ["Ga", 0.332, 0.1647, 0.0004], ["Ga", 0.501, 0.5097, 0.0028], ["Ga", 0.6713, 0.8407, 0.9983], ["Ga", 0.5083, 0.006, 0.0005], ["Ga", 0.6716, 0.3447, 0.9994], ["Ga", 0.8336, 0.6716, 0.9983], ["Ga", 0.8396, 0.1744, 0.0021], ["N", 0.1687, 0.671, 0.0141], ["N", 0.3368, 0.0002, 0.0138], ["N", 0.1668, 0.1658, 0.0146], ["N", 0.3285, 0.5016, 0.0133], ["N", 0.5012, 0.8345, 0.0133], ["N", 0.4992, 0.3371, 0.0135], ["N", 0.6725, 0.6761, 0.0149], ["N", 0.8345, 0.005, 0.0156], ["N", 0.672, 0.1777, 0.015], ["N", 0.8384, 0.507, 0.0134], ["N", 0.0013, 0.8312, 0.0151], ["N", 0.009, 0.341, 0.0137], ["Ga", 0.167, 0.6673, 0.0576], ["Ga", 0.3334, 0.9992, 0.0579], ["Ga", 0.1667, 0.167, 0.0583], ["Ga", 0.3315, 0.5003, 0.0577], ["Ga", 0.5001, 0.8328, 0.0574], ["Ga", 0.5002, 0.3334, 0.058], ["Ga", 0.6691, 0.6693, 0.0583], ["Ga", 0.8328, 0.0, 0.0587], ["Ga", 0.6674, 0.1684, 0.0584], ["Ga", 0.8346, 0.5014, 0.0575], ["Ga", 0.0002, 0.8319, 0.0583], ["Ga", 0.002, 0.3351, 0.0578], ["N", 0.0, 0.5, 0.0726], ["N", 0.1667, 0.8333, 0.0726], ["N", 0.0, 0.0, 0.0726], ["N", 0.1667, 0.3333, 0.0726], ["N", 0.3333, 0.6667, 0.0726], ["N", 0.3333, 0.1667, 0.0726], ["N", 0.5, 0.5, 0.0726], ["N", 0.6667, 0.8333, 0.0726], ["N", 0.5, 0.0, 0.0726], ["N", 0.6667, 0.3333, 0.0726], ["N", 0.8333, 0.6667, 0.0726], ["N", 0.8333, 0.1667, 0.0726], ["Ga", 0.0, 0.5, 0.1165], ["Ga", 0.1667, 0.8333, 0.1165], ["Ga", 0.0, 0.0, 0.1165], ["Ga", 0.1667, 0.3333, 0.1165], ["Ga", 0.3333, 0.6667, 0.1165], ["Ga", 0.3333, 0.1667, 0.1165], ["Ga", 0.5, 0.5, 0.1165], ["Ga", 0.6667, 0.8333, 0.1165], ["Ga", 0.5, 0.0, 0.1165], ["Ga", 0.6667, 0.3333, 0.1165], ["Ga", 0.8333, 0.6667, 0.1165], ["Ga", 0.8333, 0.1667, 0.1165], ["N", 0.1667, 0.6667, 0.1309], ["N", 0.3333, 1.0, 0.1309], ["N", 0.1667, 0.1667, 0.1309], ["N", 0.3333, 0.5, 0.1309], ["N", 0.5, 0.8333, 0.1309], ["N", 0.5, 0.3333, 0.1309], ["N", 0.6667, 0.6667, 0.1309], ["N", 0.8333, 1.0, 0.1309], ["N", 0.6667, 0.1667, 0.1309], ["N", 0.8333, 0.5, 0.1309], ["N", 0.0, 0.8333, 0.1309], ["N", 1.0, 0.3333, 0.1309], ["Ga", 0.1667, 0.6667, 0.1748], ["Ga", 0.3333, 1.0, 0.1748], ["Ga", 0.1667, 0.1667, 0.1748], ["Ga", 0.3333, 0.5, 0.1748], ["Ga", 0.5, 0.8333, 0.1748], ["Ga", 0.5, 0.3333, 0.1748], ["Ga", 0.6667, 0.6667, 0.1748], ["Ga", 0.8333, 1.0, 0.1748], ["Ga", 0.6667, 0.1667, 0.1748], ["Ga", 0.8333, 0.5, 0.1748], ["Ga", 0.0, 0.8333, 0.1748], ["Ga", 1.0, 0.3333, 0.1748], ["N", 0.0, 0.5, 0.1891], ["N", 0.1667, 0.8333, 0.1891], ["N", 0.0, 0.0, 0.1891], ["N", 0.1667, 0.3333, 0.1891], ["N", 0.3333, 0.6667, 0.1891], ["N", 0.3333, 0.1667, 0.1891], ["N", 0.5, 0.5, 0.1891], ["N", 0.6667, 0.8333, 0.1891], ["N", 0.5, 0.0, 0.1891], ["N", 0.6667, 0.3333, 0.1891], ["N", 0.8333, 0.6667, 0.1891], ["N", 0.8333, 0.1667, 0.1891], ["Ga", 0.0, 0.5, 0.233], ["Ga", 0.1667, 0.8333, 0.233], ["Ga", 0.0, 0.0, 0.233], ["Ga", 0.1667, 0.3333, 0.233], ["Ga", 0.3333, 0.6667, 0.233], ["Ga", 0.3333, 0.1667, 0.233], ["Ga", 0.5, 0.5, 0.233], ["Ga", 0.6667, 0.8333, 0.233], ["Ga", 0.5, 0.0, 0.233], ["Ga", 0.6667, 0.3333, 0.233], ["Ga", 0.8333, 0.6667, 0.233], ["Ga", 0.8333, 0.1667, 0.233], ["N", 0.1667, 0.6667, 0.2474], ["N", 0.3333, 1.0, 0.2474], ["N", 0.1667, 0.1667, 0.2474], ["N", 0.3333, 0.5, 0.2474], ["N", 0.5, 0.8333, 0.2474], ["N", 0.5, 0.3333, 0.2474], ["N", 0.6667, 0.6667, 0.2474], ["N", 0.8333, 1.0, 0.2474], ["N", 0.6667, 0.1667, 0.2474], ["N", 0.8333, 0.5, 0.2474], ["N", 0.0, 0.8333, 0.2474], ["N", 1.0, 0.3333, 0.2474], ["H", 0.3333, 1.0, 0.2703], ["H", 0.1667, 0.1667, 0.2703], ["H", 0.3333, 0.5, 0.2703], ["H", 0.5, 0.8333, 0.2703], ["H", 0.6667, 0.6667, 0.2703], ["H", 0.6667, 0.1667, 0.2703], ["H", 0.8333, 0.5, 0.2703], ["H", 0.0, 0.8333, 0.2703], ["H", 1.0, 0.3333, 0.2703], ["O", 0.8093, 0.6687, 0.9551], ["O", 0.0925, 0.5048, 0.8994], ["Ta", 0.3344, 0.7284, 0.7557], ["O", 0.8922, 0.398, 0.7743], ["O", 0.3678, 0.1183, 0.7429], ["O", 0.8385, 0.8041, 0.9025], ["O", 0.0163, 0.5217, 0.9569], ["O", 0.3943, 0.661, 0.8704], ["Ta", 0.6179, 0.5329, 0.935], ["O", 0.6906, 0.7756, 0.7916], ["O", 0.1246, 0.2399, 0.8075], ["O", 0.8908, 0.4836, 0.8696], ["O", 0.4541, 0.5117, 0.8266], ["Ta", 0.8426, 0.8265, 0.6975], ["O", 0.9697, 0.943, 0.9636], ["O", 0.4926, 0.5087, 0.669], ["O", 0.9995, 0.8578, 0.7172], ["O", 0.2134, 0.4403, 0.8451], ["O", 0.5444, 0.5851, 0.9009], ["O", 0.4418, 0.4106, 0.7211], ["O", 0.3907, 0.1579, 0.6725], ["O", 0.2726, 0.3383, 0.8937], ["O", 0.7132, 0.4834, 0.902], ["Ta", 0.7161, 0.4644, 0.8587], ["Lu", 0.7458, 0.2546, 0.8064], ["O", 0.8101, 0.9685, 0.7247], ["O", 0.0808, 0.5897, 0.8226], ["O", 0.1655, 0.8478, 0.6721], ["O", 0.9154, 0.0086, 0.7808], ["O", 0.5395, 0.8148, 0.7465], ["Ta", 0.4048, 0.4929, 0.871], ["O", 0.3006, 0.6856, 0.957], ["O", 0.2977, 0.1218, 0.8299], ["Lu", 0.8652, 0.4339, 0.9212], ["O", 0.5019, 0.3712, 0.8627], ["O", 0.5182, 0.9884, 0.6718], ["O", 0.4571, 0.3495, 0.9303], ["O", 0.1645, 0.3549, 0.6709], ["O", 0.9942, 0.5185, 0.6709], ["Lu", 0.4937, 0.807, 0.6944], ["O", 0.9535, 0.9721, 0.8443], ["O", 0.182, 0.2859, 0.9568], ["O", 0.7002, 0.0637, 0.7819], ["O", 0.4431, 0.9889, 0.8497], ["Ta", 0.8176, 0.9212, 0.8756], ["Ta", 0.0551, 0.0489, 0.8075], ["O", 0.0042, 0.6887, 0.9138], ["Ta", 0.9881, 0.5782, 0.7858], ["O", 0.1374, 0.9666, 0.7868], ["O", 0.7849, 0.4796, 0.8157], ["O", 0.2811, 0.557, 0.7817], ["O", 0.3614, 0.8449, 0.7876], ["O", 0.7146, 0.2189, 0.9156], ["Lu", 0.1502, 0.6706, 0.695], ["O", 0.6748, 0.8279, 0.6719], ["O", 0.6387, 0.2602, 0.849], ["O", 0.8088, 0.1897, 0.6741], ["O", 0.9645, 0.9958, 0.6717], ["Ta", 0.0528, 0.4629, 0.8557], ["O", 0.3197, 0.1334, 0.9591], ["O", 0.1187, 0.6498, 0.7543], ["O", 0.8566, 0.1929, 0.9611], ["O", 0.322, 0.5923, 0.7209], ["O", 0.6136, 0.4962, 0.7743], ["Ta", 0.9895, 0.8434, 0.9325], ["O", 0.9048, 0.697, 0.7831], ["Ta", 0.4543, 0.8544, 0.8757], ["O", 0.7269, 0.6367, 0.8447], ["O", 0.5225, 0.5722, 0.9638], ["Ta", 0.7185, 0.0556, 0.9366], ["Lu", 0.2222, 0.0247, 0.7038], ["O", 0.3313, 0.8383, 0.7233], ["Ta", 0.62, 0.4993, 0.6949], ["O", 0.1125, 0.0267, 0.9147], ["Lu", 0.9613, 0.1665, 0.6995], ["Ta", 0.2898, 0.422, 0.8036], ["Ta", 0.7272, 0.6295, 0.8008], ["Lu", 0.3483, 0.0259, 0.7887], ["O", 0.5555, 0.0493, 0.9606], ["O", 0.3786, 0.1272, 0.8969], ["O", 0.6308, 0.3528, 0.7227], ["Ta", 0.2506, 0.2142, 0.9287], ["O", 0.8012, 0.6647, 0.6711], ["O", 0.9217, 0.2996, 0.8393], ["O", 0.6766, 0.3867, 0.9578], ["O", 0.3192, 0.6863, 0.6679], ["O", 0.3465, 0.3304, 0.7758], ["Lu", 0.525, 0.1909, 0.9346], ["Ta", 0.2521, 0.3924, 0.709], ["O", 0.6658, 0.3886, 0.6667], ["O", 0.0871, 0.3461, 0.7278], ["Ta", 0.4906, 0.3108, 0.7547], ["O", 0.5567, 0.946, 0.9078], ["O", 0.6454, 0.8734, 0.8601], ["Ta", 0.4366, 0.1638, 0.8579], ["O", 0.5466, 0.2267, 0.7863], ["O", 0.141, 0.8196, 0.9566], ["O", 0.689, 0.8985, 0.9587], ["Lu", 0.6105, 0.1964, 0.6876], ["O", 0.6954, 0.6642, 0.7196], ["Ta", 0.7234, 0.9275, 0.7648], ["O", 0.1784, 0.19, 0.7106], ["O", 0.2855, 0.7938, 0.8981], ["O", 0.8426, 0.0577, 0.9022], ["Ta", 0.1656, 0.6751, 0.9299]]}, "structure_after_r2scan": {"lattice_angstrom": [[9.567, 5.524, 0.0], [-9.567, 5.524, 0.0], [0.0, 0.0, 44.577]], "sites_fractional": [["Ga", 0.9977, 0.4984, 0.6306], ["Ga", 0.1659, 0.8327, 0.6298], ["Ga", 0.9968, 0.9987, 0.6297], ["Ga", 0.1669, 0.3332, 0.629], ["Ga", 0.3268, 0.6647, 0.6282], ["Ga", 0.3431, 0.1635, 0.6326], ["Ga", 0.4969, 0.5006, 0.6278], ["Ga", 0.6691, 0.8316, 0.6307], ["Ga", 0.4948, 0.99, 0.6309], ["Ga", 0.6667, 0.3434, 0.6257], ["Ga", 0.8315, 0.6637, 0.6283], ["Ga", 0.83, 0.1688, 0.6321], ["N", 0.1622, 0.6658, 0.6142], ["N", 0.3343, 0.9967, 0.6151], ["N", 0.1707, 0.164, 0.6176], ["N", 0.3307, 0.4994, 0.6146], ["N", 0.5013, 0.8295, 0.6154], ["N", 0.4952, 0.3334, 0.6142], ["N", 0.6657, 0.6656, 0.6145], ["N", 0.8315, 0.0029, 0.616], ["N", 0.662, 0.1677, 0.6172], ["N", 0.8358, 0.5027, 0.6135], ["N", 0.9977, 0.8332, 0.6156], ["N", 0.9979, 0.3303, 0.6158], ["Ga", 0.1657, 0.6667, 0.5712], ["Ga", 0.3336, 0.9996, 0.5717], ["Ga", 0.1679, 0.1661, 0.5724], ["Ga", 0.3328, 0.5002, 0.5709], ["Ga", 0.5005, 0.833, 0.5716], ["Ga", 0.4981, 0.3327, 0.5708], ["Ga", 0.6667, 0.667, 0.571], ["Ga", 0.8328, 0.0007, 0.5719], ["Ga", 0.666, 0.1659, 0.572], ["Ga", 0.8349, 0.5012, 0.5704], ["Ga", 0.0001, 0.8334, 0.5715], ["Ga", 0.9993, 0.333, 0.5719], ["N", 0.0, 0.5, 0.5568], ["N", 0.1667, 0.8333, 0.5568], ["N", 0.0, 0.0, 0.5568], ["N", 0.1667, 0.3333, 0.5568], ["N", 0.3333, 0.6667, 0.5568], ["N", 0.3333, 0.1667, 0.5568], ["N", 0.5, 0.5, 0.5568], ["N", 0.6667, 0.8333, 0.5568], ["N", 0.5, 0.0, 0.5568], ["N", 0.6667, 0.3333, 0.5568], ["N", 0.8333, 0.6667, 0.5568], ["N", 0.8333, 0.1667, 0.5568], ["Ga", 0.0, 0.5, 0.5129], ["Ga", 0.1667, 0.8333, 0.5129], ["Ga", 0.0, 0.0, 0.5129], ["Ga", 0.1667, 0.3333, 0.5129], ["Ga", 0.3333, 0.6667, 0.5129], ["Ga", 0.3333, 0.1667, 0.5129], ["Ga", 0.5, 0.5, 0.5129], ["Ga", 0.6667, 0.8333, 0.5129], ["Ga", 0.5, 0.0, 0.5129], ["Ga", 0.6667, 0.3333, 0.5129], ["Ga", 0.8333, 0.6667, 0.5129], ["Ga", 0.8333, 0.1667, 0.5129], ["N", 0.1667, 0.6667, 0.4985], ["N", 0.3333, 1.0, 0.4985], ["N", 0.1667, 0.1667, 0.4985], ["N", 0.3333, 0.5, 0.4985], ["N", 0.5, 0.8333, 0.4985], ["N", 0.5, 0.3333, 0.4985], ["N", 0.6667, 0.6667, 0.4985], ["N", 0.8333, 1.0, 0.4985], ["N", 0.6667, 0.1667, 0.4985], ["N", 0.8333, 0.5, 0.4985], ["N", 0.0, 0.8333, 0.4985], ["N", 1.0, 0.3333, 0.4985], ["Ga", 0.1667, 0.6667, 0.4546], ["Ga", 0.3333, 1.0, 0.4546], ["Ga", 0.1667, 0.1667, 0.4546], ["Ga", 0.3333, 0.5, 0.4546], ["Ga", 0.5, 0.8333, 0.4546], ["Ga", 0.5, 0.3333, 0.4546], ["Ga", 0.6667, 0.6667, 0.4546], ["Ga", 0.8333, 1.0, 0.4546], ["Ga", 0.6667, 0.1667, 0.4546], ["Ga", 0.8333, 0.5, 0.4546], ["Ga", 0.0, 0.8333, 0.4546], ["Ga", 1.0, 0.3333, 0.4546], ["N", 0.0, 0.5, 0.4403], ["N", 0.1667, 0.8333, 0.4403], ["N", 0.0, 0.0, 0.4403], ["N", 0.1667, 0.3333, 0.4403], ["N", 0.3333, 0.6667, 0.4403], ["N", 0.3333, 0.1667, 0.4403], ["N", 0.5, 0.5, 0.4403], ["N", 0.6667, 0.8333, 0.4403], ["N", 0.5, 0.0, 0.4403], ["N", 0.6667, 0.3333, 0.4403], ["N", 0.8333, 0.6667, 0.4403], ["N", 0.8333, 0.1667, 0.4403], ["Ga", 0.0, 0.5, 0.3964], ["Ga", 0.1667, 0.8333, 0.3964], ["Ga", 0.0, 0.0, 0.3964], ["Ga", 0.1667, 0.3333, 0.3964], ["Ga", 0.3333, 0.6667, 0.3964], ["Ga", 0.3333, 0.1667, 0.3964], ["Ga", 0.5, 0.5, 0.3964], ["Ga", 0.6667, 0.8333, 0.3964], ["Ga", 0.5, 0.0, 0.3964], ["Ga", 0.6667, 0.3333, 0.3964], ["Ga", 0.8333, 0.6667, 0.3964], ["Ga", 0.8333, 0.1667, 0.3964], ["N", 0.1667, 0.6667, 0.382], ["N", 0.3333, 1.0, 0.382], ["N", 0.1667, 0.1667, 0.382], ["N", 0.3333, 0.5, 0.382], ["N", 0.5, 0.8333, 0.382], ["N", 0.5, 0.3333, 0.382], ["N", 0.6667, 0.6667, 0.382], ["N", 0.8333, 1.0, 0.382], ["N", 0.6667, 0.1667, 0.382], ["N", 0.8333, 0.5, 0.382], ["N", 0.0, 0.8333, 0.382], ["N", 1.0, 0.3333, 0.382], ["H", 0.3333, 1.0, 0.3591], ["H", 0.1667, 0.1667, 0.3591], ["H", 0.3333, 0.5, 0.3591], ["H", 0.5, 0.8333, 0.3591], ["H", 0.6667, 0.6667, 0.3591], ["H", 0.6667, 0.1667, 0.3591], ["H", 0.8333, 0.5, 0.3591], ["H", 0.0, 0.8333, 0.3591], ["H", 1.0, 0.3333, 0.3591], ["Ga", 0.0045, 0.5028, 0.9988], ["Ga", 0.1664, 0.8322, 0.9989], ["Ga", 0.9965, 0.9939, 0.0023], ["Ga", 0.1674, 0.3269, 0.998], ["Ga", 0.3315, 0.6682, 0.9978], ["Ga", 0.3308, 0.1614, 0.0007], ["Ga", 0.5007, 0.5069, 0.0025], ["Ga", 0.6703, 0.8378, 0.9989], ["Ga", 0.5064, 0.0018, 0.0005], ["Ga", 0.6703, 0.3409, 0.9995], ["Ga", 0.8329, 0.6684, 0.9982], ["Ga", 0.8381, 0.1718, 0.0011], ["N", 0.1678, 0.6682, 0.0142], ["N", 0.3356, 0.997, 0.0139], ["N", 0.1656, 0.1628, 0.0146], ["N", 0.3283, 0.499, 0.0132], ["N", 0.5001, 0.8313, 0.0135], ["N", 0.4984, 0.3344, 0.0135], ["N", 0.6719, 0.6733, 0.0148], ["N", 0.8347, 0.0037, 0.0152], ["N", 0.6705, 0.174, 0.0146], ["N", 0.8373, 0.5039, 0.0135], ["N", 0.0006, 0.828, 0.0152], ["N", 0.0074, 0.3374, 0.0135], ["Ga", 0.1668, 0.6671, 0.0577], ["Ga", 0.3332, 0.9987, 0.0579], ["Ga", 0.1664, 0.1666, 0.0583], ["Ga", 0.3314, 0.5, 0.0576], ["Ga", 0.4998, 0.8324, 0.0576], ["Ga", 0.5, 0.3331, 0.058], ["Ga", 0.6689, 0.6689, 0.0583], ["Ga", 0.833, 0.0002, 0.0585], ["Ga", 0.6673, 0.168, 0.0582], ["Ga", 0.8344, 0.5012, 0.0576], ["Ga", 0.0, 0.8315, 0.0583], ["Ga", 0.0016, 0.3344, 0.0577], ["N", 0.0, 0.5, 0.0726], ["N", 0.1667, 0.8333, 0.0726], ["N", 0.0, 0.0, 0.0726], ["N", 0.1667, 0.3333, 0.0726], ["N", 0.3333, 0.6667, 0.0726], ["N", 0.3333, 0.1667, 0.0726], ["N", 0.5, 0.5, 0.0726], ["N", 0.6667, 0.8333, 0.0726], ["N", 0.5, 0.0, 0.0726], ["N", 0.6667, 0.3333, 0.0726], ["N", 0.8333, 0.6667, 0.0726], ["N", 0.8333, 0.1667, 0.0726], ["Ga", 0.0, 0.5, 0.1165], ["Ga", 0.1667, 0.8333, 0.1165], ["Ga", 0.0, 0.0, 0.1165], ["Ga", 0.1667, 0.3333, 0.1165], ["Ga", 0.3333, 0.6667, 0.1165], ["Ga", 0.3333, 0.1667, 0.1165], ["Ga", 0.5, 0.5, 0.1165], ["Ga", 0.6667, 0.8333, 0.1165], ["Ga", 0.5, 0.0, 0.1165], ["Ga", 0.6667, 0.3333, 0.1165], ["Ga", 0.8333, 0.6667, 0.1165], ["Ga", 0.8333, 0.1667, 0.1165], ["N", 0.1667, 0.6667, 0.1309], ["N", 0.3333, 1.0, 0.1309], ["N", 0.1667, 0.1667, 0.1309], ["N", 0.3333, 0.5, 0.1309], ["N", 0.5, 0.8333, 0.1309], ["N", 0.5, 0.3333, 0.1309], ["N", 0.6667, 0.6667, 0.1309], ["N", 0.8333, 1.0, 0.1309], ["N", 0.6667, 0.1667, 0.1309], ["N", 0.8333, 0.5, 0.1309], ["N", 0.0, 0.8333, 0.1309], ["N", 1.0, 0.3333, 0.1309], ["Ga", 0.1667, 0.6667, 0.1748], ["Ga", 0.3333, 1.0, 0.1748], ["Ga", 0.1667, 0.1667, 0.1748], ["Ga", 0.3333, 0.5, 0.1748], ["Ga", 0.5, 0.8333, 0.1748], ["Ga", 0.5, 0.3333, 0.1748], ["Ga", 0.6667, 0.6667, 0.1748], ["Ga", 0.8333, 1.0, 0.1748], ["Ga", 0.6667, 0.1667, 0.1748], ["Ga", 0.8333, 0.5, 0.1748], ["Ga", 0.0, 0.8333, 0.1748], ["Ga", 1.0, 0.3333, 0.1748], ["N", 0.0, 0.5, 0.1891], ["N", 0.1667, 0.8333, 0.1891], ["N", 0.0, 0.0, 0.1891], ["N", 0.1667, 0.3333, 0.1891], ["N", 0.3333, 0.6667, 0.1891], ["N", 0.3333, 0.1667, 0.1891], ["N", 0.5, 0.5, 0.1891], ["N", 0.6667, 0.8333, 0.1891], ["N", 0.5, 0.0, 0.1891], ["N", 0.6667, 0.3333, 0.1891], ["N", 0.8333, 0.6667, 0.1891], ["N", 0.8333, 0.1667, 0.1891], ["Ga", 0.0, 0.5, 0.233], ["Ga", 0.1667, 0.8333, 0.233], ["Ga", 0.0, 0.0, 0.233], ["Ga", 0.1667, 0.3333, 0.233], ["Ga", 0.3333, 0.6667, 0.233], ["Ga", 0.3333, 0.1667, 0.233], ["Ga", 0.5, 0.5, 0.233], ["Ga", 0.6667, 0.8333, 0.233], ["Ga", 0.5, 0.0, 0.233], ["Ga", 0.6667, 0.3333, 0.233], ["Ga", 0.8333, 0.6667, 0.233], ["Ga", 0.8333, 0.1667, 0.233], ["N", 0.1667, 0.6667, 0.2474], ["N", 0.3333, 1.0, 0.2474], ["N", 0.1667, 0.1667, 0.2474], ["N", 0.3333, 0.5, 0.2474], ["N", 0.5, 0.8333, 0.2474], ["N", 0.5, 0.3333, 0.2474], ["N", 0.6667, 0.6667, 0.2474], ["N", 0.8333, 1.0, 0.2474], ["N", 0.6667, 0.1667, 0.2474], ["N", 0.8333, 0.5, 0.2474], ["N", 0.0, 0.8333, 0.2474], ["N", 1.0, 0.3333, 0.2474], ["H", 0.3333, 1.0, 0.2703], ["H", 0.1667, 0.1667, 0.2703], ["H", 0.3333, 0.5, 0.2703], ["H", 0.5, 0.8333, 0.2703], ["H", 0.6667, 0.6667, 0.2703], ["H", 0.6667, 0.1667, 0.2703], ["H", 0.8333, 0.5, 0.2703], ["H", 0.0, 0.8333, 0.2703], ["H", 1.0, 0.3333, 0.2703], ["O", 0.8096, 0.659, 0.9552], ["O", 0.0942, 0.4884, 0.9006], ["Ta", 0.3358, 0.7008, 0.7557], ["O", 0.8907, 0.3719, 0.7744], ["O", 0.3644, 0.0886, 0.7442], ["O", 0.834, 0.7894, 0.9031], ["O", 0.0141, 0.5115, 0.9572], ["O", 0.3926, 0.6423, 0.8678], ["Ta", 0.6168, 0.5197, 0.9343], ["O", 0.6827, 0.7423, 0.7901], ["O", 0.1185, 0.2105, 0.8063], ["O", 0.8878, 0.4543, 0.8712], ["O", 0.4496, 0.4819, 0.8262], ["Ta", 0.8467, 0.8107, 0.6971], ["O", 0.969, 0.9341, 0.9636], ["O", 0.4927, 0.4973, 0.6701], ["O", 0.0048, 0.8364, 0.7156], ["O", 0.2101, 0.413, 0.845], ["O", 0.5424, 0.5692, 0.8999], ["O", 0.4446, 0.3857, 0.7213], ["O", 0.3918, 0.1497, 0.6721], ["O", 0.2691, 0.3219, 0.8935], ["O", 0.7144, 0.468, 0.9023], ["Ta", 0.7154, 0.4403, 0.8592], ["Lu", 0.7476, 0.2301, 0.8073], ["O", 0.8205, 0.9528, 0.7256], ["O", 0.0791, 0.563, 0.8239], ["O", 0.1699, 0.8407, 0.6708], ["O", 0.9174, 0.9667, 0.7828], ["O", 0.5461, 0.8033, 0.7458], ["Ta", 0.4029, 0.4731, 0.87], ["O", 0.2986, 0.6756, 0.9572], ["O", 0.2935, 0.1079, 0.8303], ["Lu", 0.8609, 0.4106, 0.9221], ["O", 0.5018, 0.3503, 0.8639], ["O", 0.5178, 0.9769, 0.6723], ["O", 0.4523, 0.3371, 0.93], ["O", 0.1686, 0.3384, 0.6706], ["O", 0.9917, 0.5069, 0.6704], ["Lu", 0.4927, 0.791, 0.6948], ["O", 0.9599, 0.9564, 0.8463], ["O", 0.1765, 0.2787, 0.9567], ["O", 0.7128, 0.0423, 0.7828], ["O", 0.4372, 0.9678, 0.8483], ["Ta", 0.8199, 0.9109, 0.8765], ["Ta", 0.0611, 0.0208, 0.8094], ["O", 0.0059, 0.6788, 0.9134], ["Ta", 0.9873, 0.5515, 0.7867], ["O", 0.1382, 0.9244, 0.7916], ["O", 0.7899, 0.456, 0.8167], ["O", 0.2797, 0.5278, 0.7812], ["O", 0.3708, 0.818, 0.7881], ["O", 0.7004, 0.1996, 0.9143], ["Lu", 0.1424, 0.6638, 0.6946], ["O", 0.6773, 0.8179, 0.6723], ["O", 0.6348, 0.2374, 0.8489], ["O", 0.8153, 0.1776, 0.6743], ["O", 0.967, 0.9826, 0.6717], ["Ta", 0.0508, 0.4371, 0.8567], ["O", 0.313, 0.1239, 0.9596], ["O", 0.1221, 0.6244, 0.7559], ["O", 0.8471, 0.1899, 0.9599], ["O", 0.342, 0.5742, 0.7216], ["O", 0.6136, 0.463, 0.7753], ["Ta", 0.9876, 0.8312, 0.9328], ["O", 0.9025, 0.6675, 0.7819], ["Ta", 0.453, 0.8344, 0.8745], ["O", 0.7245, 0.6098, 0.8442], ["O", 0.5226, 0.5595, 0.9631], ["Ta", 0.711, 0.0421, 0.9361], ["Lu", 0.2281, 0.0127, 0.7035], ["O", 0.3265, 0.8106, 0.7239], ["Ta", 0.6177, 0.4813, 0.6959], ["O", 0.1069, 0.0162, 0.9146], ["Lu", 0.9673, 0.1516, 0.7002], ["Ta", 0.2847, 0.3911, 0.8031], ["Ta", 0.7274, 0.6032, 0.8004], ["Lu", 0.3511, 0.9944, 0.7904], ["O", 0.5463, 0.0337, 0.9601], ["O", 0.3727, 0.1055, 0.8967], ["O", 0.6315, 0.33, 0.7231], ["Ta", 0.2435, 0.2034, 0.9292], ["O", 0.804, 0.6549, 0.6702], ["O", 0.9198, 0.2722, 0.8408], ["O", 0.6733, 0.3744, 0.9576], ["O", 0.3133, 0.6711, 0.6689], ["O", 0.347, 0.3032, 0.7755], ["Lu", 0.5166, 0.178, 0.9346], ["Ta", 0.2583, 0.3773, 0.7085], ["O", 0.6679, 0.3777, 0.6671], ["O", 0.0946, 0.335, 0.7274], ["Ta", 0.4905, 0.2813, 0.7553], ["O", 0.5548, 0.9227, 0.9072], ["O", 0.6482, 0.8582, 0.8601], ["Ta", 0.4323, 0.1439, 0.858], ["O", 0.5476, 0.1965, 0.7867], ["O", 0.1382, 0.8094, 0.9567], ["O", 0.6893, 0.8913, 0.9592], ["Lu", 0.6239, 0.1867, 0.687], ["O", 0.7007, 0.6474, 0.7199], ["Ta", 0.7291, 0.9033, 0.7651], ["O", 0.18, 0.1727, 0.7112], ["O", 0.2856, 0.7737, 0.8973], ["O", 0.8408, 0.0471, 0.9031], ["Ta", 0.1629, 0.6597, 0.9295]]}, "definitions": "The barrier for holes is the channel's valence edge less the insulator's, and that for electrons is the insulator's conduction edge less the channel's. By our own rule, the glass's valence edge passes over one filled level for every 20 anions, which in oxides usually puts it 0.2 to 0.7 eV under the highest, and with nitrogen can put it further. Its conduction edge passes over up to as many empty levels that are spread over fewer than ten atoms.", "run_times": ["r²SCAN and HSE06 on the channel's crystal (4 atoms): 11 s on 16 vCPUs (Intel Xeon).", "melt, quench and vibrations of the glass with PET-MAD, 6 runs (96 atoms): 981 to 3,598 s each on 4 vCPUs (AMD EPYC, Intel Xeon).", "r²SCAN relaxation of the glass in the DFT code, 6 runs (96 atoms): 207 to 634 s each on 16 vCPUs (AMD EPYC, Intel Xeon).", "levels of the glass in the DFT code, once with HSE06 and twice with dielectric-dependent PBE0, 6 runs (96 atoms): 291 to 834 s each on 16 vCPUs (AMD EPYC, Intel Xeon).", "melt and quench of the insulator on the channel with PET-MAD, 10 runs (273 atoms): 952 to 2,759 s each on 16 vCPUs (AMD EPYC, Intel Xeon).", "r²SCAN relaxation of the stack in the DFT code, 10 runs (363 atoms): 328 to 867 s each on 16 vCPUs (Intel Xeon)."]}